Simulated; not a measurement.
{"formula": "TiPt2Al2", "space_group": "Pmmn", "property": "orbital make-up of the electronic states", "method": {"name": "r²SCAN, with Löwdin's projections of the states", "program": "our DFT code", "known_error": "In our tests on 61 crystals, our DFT code and VASP agreed within 0.05 eV on a centre and 1 point on a share nine times in ten, but another choice of orbitals often changes a share by 10 to 60% of itself, and typically moves a centre by 0.1 eV, or by 0.3 for an early metal's d and 0.7 for a metal's p."}, "notes": ["Our DFT code projects the states on free atoms' orbitals, made orthogonal by Löwdin's method, and our own script averages over energy, so counts and shares are approximate.", "A shell's centre is the mean energy of the middle 80% of its filled states, over all its element's atoms, and its marks are the means around their 10% and 90% points. Its count includes its share of the bonds, so a formally empty shell has one too.", "Energies are from the Fermi level, and states are counted down to −12 eV, or −17 for Ti 3d and Al 3p. A shell may have gaps between its marks, so its centre is a mean and needn't be a level. Weight in a distant band can pull a mark far out, and the centre too.", "Densities of states are of both spins, and are converged to about 5%, except beside narrow peaks and in dips. Those at the Fermi level are averaged over about 0.1 eV, so beside a steep edge they take in its tail.", "The rest of the states lies in shells that aren't named, such as most elements' outer s, or in no orbital, as between the atoms. Most metals' empty p shells aren't projected on, so their neighbours' counts and shares take in part of that weight.", "These states are calculated without spin–orbit coupling, which would split Pt 5d."], "values": {"filled_shells": {"Ti 3d": {"electrons_per_atom": 2.8, "centre_eV": -2.51, "lower_mark_eV": -5.7, "upper_mark_eV": -0.3}, "Pt 5d": {"electrons_per_atom": 9.0, "centre_eV": -4.34, "lower_mark_eV": -5.9, "upper_mark_eV": -2.7}, "Al 3p": {"electrons_per_atom": 2.3, "centre_eV": -3.65, "lower_mark_eV": -7.3, "upper_mark_eV": -0.6}}, "states_at_the_fermi_level_per_eV_per_atom": 0.46, "mean_states_per_eV_per_atom_in_ranges_from_the_fermi_level": {"−1.5 to 0 eV": 0.5, "−0.3 to 0 eV": 0.47, "0 to 0.3 eV": 0.42, "0 to 1.5 eV": 0.62}, "shares_at_the_fermi_level_percent": {"Ti 3d": 43, "Al 3p": 25, "Pt 5d": 21, "the rest": 12}, "states_at_the_fermi_level_per_eV_per_atom_of_its_element": {"Ti 3d": 1.0, "Pt 5d": 0.24, "Al 3p": 0.28}}, "structure": {"origin_choice": 2, "cell": {"a": 4.256, "b": 4.258, "c": 9.171}, "sites": [["Ti", "2a", 0.25, 0.25, 0.1853], ["Pt", "2b", 0.25, 0.75, 0.3388], ["Pt", "2b", 0.25, 0.75, 0.9762], ["Al", "2a", 0.25, 0.25, 0.5073], ["Al", "2a", 0.25, 0.25, 0.8218]], "relaxed_in": "r²SCAN", "starting_structure": "a calculated one from the Alexandria database"}, "ground_state": {"method": "r²SCAN", "program": "our DFT code", "energy_above_hull_meV_per_atom": 52, "magnetic_order": "none"}, "notes_on_the_results": {"notes": ["Within 1.5 eV of the Fermi level the density of states, per eV and atom and averaged over about 0.1 eV, is highest (1.10) at +1.40 eV. Within 1.5 eV of the Fermi level it is lowest (0.37) at the lower end of that range."]}, "run_times": {"this_property": ["Our DFT code, r²SCAN single point with density of states (10 atoms, 256 k-points, 1,792-point k-mesh for the density of states): 14 s on 16 vCPUs (AMD EPYC)."]}}